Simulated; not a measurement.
{"material": "amorphous Hf₀.₇Al₀.₃O₁.₁₃N₀.₄₈ on monolayer MoTe₂", "family": "amorphous insulators on monolayer channels", "design": {"channel": "MoTe2", "host": "Hf", "guest": "Al", "share": 0.3, "nitrogen": 0.3}, "what": "one periodic stack of amorphous Hf₀.₇Al₀.₃O₁.₁₃N₀.₄₈ and monolayer MoTe₂, with two interfaces", "formula": "Al17Hf40Mo12H8N29O66Te24", "method": "A stack is periodic, with one perfect trigonal prismatic sheet of 12 formula units between the two faces of a film of the insulator. The film was melted and quenched alone by the learned potential PET-MAD, with every mass set to 25 u, and four hydrogens on each face, which extra anions balance (two H₂O in an oxide). Restraints kept it within 21 Å, the anions apart, and each hydrogen on an anion near its face. That potential, with D3's dispersion, laid the sheet on the film and set the stack's height. Then r²SCAN+rVV10 relaxed its atoms for up to about eight steps at Γ, and r²SCAN at one other k-point lined up the sheet and the film's middle by the potentials at their atoms. The insulator's edges are medians over 6 cells of the glass alone, which PET-MAD quenched and r²SCAN relaxed. They are from PBE0 with 1/ε∞ of exact exchange, in one snapshot of PET-MAD's zero-point and 300 K vibrations. The sheet is cut from the 2H crystal, as r²SCAN+rVV10 relaxes that. Its edges are the free sheet's in HSE06, each moved as spin–orbit coupling moves r²SCAN's. The code is our DFT code, but for the crystal, the spin–orbit shifts and the glass's ε∞, which are VASP's.", "check_against_measurements": {"summary": "This method failed its check, against 20 barriers for holes by photoemission on MoS₂ and WS₂ of one or more layers. A change of insulator was 1.31 eV off (root mean square), where 0.5 was allowed and predicting no change gives 1.28. The values were 1.0 eV off, and the worst, one each of TiO₂ and ZnO, 2.5 eV. Three changes of channel on silica were 0.95 eV off, against 0.57. Six conduction edges by internal photoemission were from 0.4 eV too low to 1.4 eV too high. These figures are from before hydrogen was tethered to the anions in the melt. The channel's gap, which the barrier for electrons subtracts, is unchecked, as are the density, the permittivity and the bonds.", "properties": {}}, "caveats": ["The barriers rest on the dipoles of the film's faces, which the potential and the assumed amount of hydrogen set, and the standard errors leave that out. The potential feels no long-range field, and nothing keeps a film unpolarised. So a stack's barriers are for the film's middle, between faces whose own can differ by 2 eV. An insulator that is grown on a sheet may meet it quite differently, and its screening of the sheet's gap isn't included.", "A stack has a gap if r²SCAN gives it over 0.3 eV at its one k-point. The others are averaged in, and the mean is unsound if they are the majority.", "By our own rule, a cell is partly crystallised if its cations' strongest Bragg peak is over half a perfect crystal's. Glassy ones have 0.15 to 0.4 of it, and some lie between.", "The hybrid's gaps of these glasses can miss those of real films by about 2 eV either way. Silica's is 9.9 eV against a measured 8.9 (Afanas'ev and Stesmans, 2000).", "The quick quench leaves defects in some films, such as molecules of water, or silicon with under four anions."], "this_stack": {"electron_barrier_ev": 1.416, "hole_barrier_ev": 1.785, "r2scan_gap_at_one_k_point_ev": 1.524}, "mean_of_all_stacks": {"electron_barrier_ev": 1.468, "hole_barrier_ev": 1.733, "percent_with_a_gap": 100.0}, "partly_crystallised": false, "strongest_bragg_peak_of_the_cations": 0.141, "closest_pair_across_without_hydrogen": {"atoms": "Te–O", "angstrom": 2.98}, "hydrogens_on_no_anion": 0, "oxygens_with_two_or_more_hydrogens": 0, "quench_ps": 14.4, "structure_from_learned_potential": {"lattice_angstrom": [[12.271, 0.0, 0.0], [-6.135, 10.627, 0.0], [0.0, 0.0, 25.63]], "sites_fractional": [["Mo", 0.1599, 0.6482, 0.0656], ["Te", 0.828, 0.3144, 0.9954], ["Te", 0.827, 0.3153, 0.1355], ["Mo", 0.3286, 0.9809, 0.0641], ["Te", 0.9938, 0.6467, 0.9944], ["Te", 0.9923, 0.6483, 0.1354], ["Mo", 0.1623, 0.1477, 0.0658], ["Te", 0.8262, 0.815, 0.9942], ["Te", 0.8284, 0.8148, 0.1351], ["Mo", 0.3272, 0.4812, 0.0661], ["Te", 0.9966, 0.1487, 0.9967], ["Te", 0.9935, 0.1484, 0.1347], ["Mo", 0.4921, 0.8129, 0.0663], ["Te", 0.1611, 0.4815, 0.9958], ["Te", 0.1605, 0.4823, 0.1362], ["Mo", 0.4946, 0.3151, 0.065], ["Te", 0.1609, 0.9817, 0.9945], ["Te", 0.1603, 0.9767, 0.1335], ["Mo", 0.6613, 0.6485, 0.0653], ["Te", 0.3272, 0.3147, 0.9956], ["Te", 0.3285, 0.3145, 0.1358], ["Mo", 0.8276, 0.9805, 0.0654], ["Te", 0.493, 0.6471, 0.9958], ["Te", 0.4946, 0.6476, 0.1361], ["Mo", 0.6607, 0.1489, 0.0656], ["Te", 0.3272, 0.8128, 0.9949], ["Te", 0.3264, 0.8152, 0.1355], ["Mo", 0.8272, 0.4815, 0.0651], ["Te", 0.4955, 0.1489, 0.9944], ["Te", 0.4934, 0.1477, 0.1348], ["Mo", 0.9925, 0.8131, 0.0639], ["Te", 0.6608, 0.4815, 0.9948], ["Te", 0.6609, 0.4814, 0.1353], ["Mo", 0.9946, 0.3161, 0.0658], ["Te", 0.6579, 0.9789, 0.9971], ["Te", 0.6606, 0.9813, 0.1354], ["O", 0.3521, 0.3886, 0.2834], ["Hf", 0.8121, 0.2881, 0.701], ["Hf", 0.8621, 0.6741, 0.5342], ["Hf", 0.3281, 0.0347, 0.6013], ["N", 0.0537, 0.1328, 0.613], ["N", 0.7706, 0.7708, 0.5292], ["O", 0.426, 0.9551, 0.4943], ["N", 0.9966, 0.0955, 0.5085], ["N", 0.0448, 0.288, 0.8006], ["N", 0.0202, 0.6423, 0.8022], ["O", 0.6597, 0.5653, 0.7522], ["N", 0.3933, 0.5134, 0.7981], ["Hf", 0.8708, 0.2995, 0.3561], ["Al", 0.0774, 0.2421, 0.6682], ["O", 0.0298, 0.4528, 0.4549], ["Hf", 0.8432, 0.6202, 0.7941], ["Al", 0.201, 0.9196, 0.7017], ["N", 0.2042, 0.9979, 0.3118], ["O", 0.4771, 0.9756, 0.5976], ["N", 0.6677, 0.1346, 0.5088], ["O", 0.1219, 0.7025, 0.4655], ["Hf", 0.99, 0.4136, 0.6007], ["O", 0.7046, 0.3517, 0.7421], ["Hf", 0.2675, 0.3533, 0.7617], ["Hf", 0.4761, 0.3565, 0.5868], ["O", 0.8571, 0.3498, 0.835], ["Hf", 0.8778, 0.9139, 0.4797], ["N", 0.666, 0.5547, 0.3957], ["O", 0.5712, 0.2611, 0.4601], ["N", 0.2971, 0.9565, 0.855], ["O", 0.7671, 0.5117, 0.2985], ["N", 0.4184, 0.3178, 0.7528], ["O", 0.3228, 0.6921, 0.5077], ["O", 0.204, 0.033, 0.5451], ["O", 0.4019, 0.2094, 0.6434], ["O", 0.5456, 0.2785, 0.3558], ["Hf", 0.2021, 0.7929, 0.7959], ["O", 0.8624, 0.4514, 0.6433], ["N", 0.9666, 0.4411, 0.7363], ["Al", 0.9266, 0.1288, 0.5712], ["O", 0.9535, 0.2787, 0.6598], ["N", 0.4005, 0.3367, 0.4576], ["O", 0.2806, 0.2815, 0.5611], ["O", 0.3387, 0.4948, 0.3849], ["O", 0.1043, 0.248, 0.411], ["Hf", 0.4106, 0.7724, 0.3398], ["O", 0.1927, 0.1726, 0.7993], ["Hf", 0.4038, 0.198, 0.4139], ["O", 0.7006, 0.7856, 0.7303], ["Hf", 0.2459, 0.9008, 0.3587], ["Al", 0.7409, 0.4747, 0.6109], ["Hf", 0.632, 0.7277, 0.4034], ["Hf", 0.6639, 0.0994, 0.5882], ["Al", 0.2814, 0.4204, 0.5454], ["Hf", 0.7284, 0.6562, 0.6802], ["O", 0.2058, 0.9602, 0.7663], ["Hf", 0.5862, 0.704, 0.5502], ["O", 0.4326, 0.1665, 0.2702], ["O", 0.8588, 0.2178, 0.4257], ["O", 0.002, 0.8386, 0.4981], ["O", 0.7394, 0.2041, 0.3042], ["O", 0.2545, 0.856, 0.5617], ["Al", 0.7111, 0.234, 0.4435], ["O", 0.3759, 0.7332, 0.6118], ["O", 0.347, 0.9717, 0.6733], ["O", 0.8301, 0.8102, 0.4098], ["Al", 0.3982, 0.8349, 0.5512], ["Hf", 0.7393, 0.8312, 0.8028], ["N", 0.7735, 0.0248, 0.6023], ["Hf", 0.5697, 0.0094, 0.7703], ["O", 0.5513, 0.841, 0.5326], ["O", 0.0381, 0.1127, 0.7139], ["O", 0.2919, 0.599, 0.2971], ["O", 0.4604, 0.1805, 0.5556], ["N", 0.2779, 0.0043, 0.4282], ["O", 0.8762, 0.0182, 0.8029], ["Hf", 0.3741, 0.6046, 0.4522], ["O", 0.8795, 0.655, 0.7147], ["Hf", 0.0339, 0.4655, 0.8057], ["Hf", 0.3481, 0.1366, 0.7999], ["Al", 0.0344, 0.1311, 0.7829], ["O", 0.8709, 0.8731, 0.6636], ["Al", 0.1469, 0.5948, 0.3104], ["O", 0.6771, 0.2219, 0.6435], ["O", 0.0714, 0.6421, 0.2668], ["N", 0.7953, 0.3879, 0.3957], ["O", 0.9434, 0.8304, 0.2695], ["Al", 0.0604, 0.9812, 0.2853], ["N", 0.42, 0.938, 0.3244], ["N", 0.6558, 0.4663, 0.545], ["O", 0.0644, 0.1168, 0.3154], ["O", 0.7222, 0.9113, 0.4477], ["Hf", 0.7157, 0.8979, 0.661], ["Hf", 0.852, 0.1795, 0.8268], ["O", 0.6301, 0.7236, 0.6301], ["O", 0.3853, 0.8567, 0.7636], ["N", 0.6038, 0.0904, 0.4024], ["O", 0.1647, 0.7629, 0.7136], ["O", 0.2235, 0.7138, 0.3605], ["Al", 0.1395, 0.1323, 0.5532], ["N", 0.6064, 0.4483, 0.6519], ["O", 0.235, 0.6379, 0.8123], ["Hf", 0.19, 0.8906, 0.4926], ["Hf", 0.4124, 0.849, 0.6745], ["N", 0.2246, 0.384, 0.688], ["O", 0.623, 0.6573, 0.849], ["O", 0.8598, 0.5981, 0.4621], ["Al", 0.0202, 0.0049, 0.6596], ["O", 0.2978, 0.2426, 0.3692], ["Hf", 0.1374, 0.5708, 0.5099], ["Hf", 0.5378, 0.468, 0.8079], ["N", 0.5367, 0.6864, 0.3262], ["O", 0.5747, 0.8462, 0.8077], ["O", 0.6527, 0.1201, 0.8377], ["Hf", 0.982, 0.5633, 0.4128], ["N", 0.4805, 0.7791, 0.4125], ["O", 0.847, 0.1192, 0.8981], ["Hf", 0.5838, 0.957, 0.4564], ["Hf", 0.2888, 0.204, 0.2935], ["O", 0.764, 0.1472, 0.7517], ["Al", 0.6878, 0.4343, 0.3559], ["Hf", 0.9313, 0.6672, 0.2886], ["Hf", 0.5627, 0.1256, 0.3297], ["O", 0.833, 0.6434, 0.6125], ["Hf", 0.0047, 0.5954, 0.6993], ["Hf", 0.528, 0.2866, 0.7027], ["Al", 0.8366, 0.6723, 0.4051], ["O", 0.8642, 0.778, 0.8187], ["O", 0.1844, 0.4725, 0.5792], ["O", 0.4908, 0.2796, 0.8448], ["Al", 0.5148, 0.1272, 0.5041], ["Al", 0.3808, 0.5234, 0.3167], ["Hf", 0.4064, 0.6853, 0.7856], ["N", 0.2253, 0.4343, 0.4817], ["N", 0.5401, 0.6176, 0.4723], ["Hf", 0.016, 0.2725, 0.4703], ["O", 0.1414, 0.9689, 0.6525], ["O", 0.0261, 0.4691, 0.3465], ["N", 0.4996, 0.1368, 0.7635], ["Hf", 0.5831, 0.4638, 0.4675], ["O", 0.1531, 0.1026, 0.2328], ["N", 0.9419, 0.2796, 0.5473], ["N", 0.9711, 0.6934, 0.3656], ["N", 0.5904, 0.9448, 0.6954], ["Al", 0.269, 0.3409, 0.4174], ["O", 0.4328, 0.5165, 0.5762], ["O", 0.7094, 0.4733, 0.8355], ["Hf", 0.2778, 0.5518, 0.6494], ["Hf", 0.653, 0.283, 0.8167], ["O", 0.0005, 0.5566, 0.5558], ["O", 0.1237, 0.5621, 0.654], ["O", 0.3771, 0.6727, 0.7089], ["H", 0.0636, 0.1348, 0.3525], ["H", 0.3806, 0.0825, 0.2564], ["H", 0.5937, 0.7061, 0.2943], ["H", 0.1128, 0.1439, 0.2161], ["H", 0.3708, 0.9645, 0.8765], ["H", 0.674, 0.6608, 0.8783], ["H", 0.235, 0.9512, 0.8831], ["H", 0.7671, 0.0817, 0.9159]]}, "structure_after_r2scan": {"lattice_angstrom": [[12.271, 0.0, 0.0], [-6.135, 10.627, 0.0], [0.0, 0.0, 25.63]], "sites_fractional": [["Mo", 0.1351, 0.6034, 0.0589], ["Te", 0.8029, 0.2726, 0.9892], ["Te", 0.8031, 0.2706, 0.1293], ["Mo", 0.3039, 0.9354, 0.0586], ["Te", 0.9684, 0.6023, 0.9882], ["Te", 0.9688, 0.6039, 0.1296], ["Mo", 0.1388, 0.1035, 0.0599], ["Te", 0.8022, 0.7695, 0.9881], ["Te", 0.8023, 0.7689, 0.1289], ["Mo", 0.3028, 0.4368, 0.0584], ["Te", 0.9735, 0.1034, 0.9893], ["Te", 0.9697, 0.1034, 0.1286], ["Mo", 0.4673, 0.7677, 0.0588], ["Te", 0.135, 0.4363, 0.9882], ["Te", 0.1359, 0.4365, 0.1288], ["Mo", 0.4705, 0.2703, 0.0587], ["Te", 0.1364, 0.9365, 0.9893], ["Te", 0.1363, 0.9335, 0.1288], ["Mo", 0.6351, 0.6032, 0.0585], ["Te", 0.3032, 0.2692, 0.9885], ["Te", 0.3059, 0.2725, 0.1288], ["Mo", 0.8039, 0.936, 0.0586], ["Te", 0.4684, 0.6024, 0.988], ["Te", 0.4686, 0.6024, 0.1292], ["Mo", 0.6367, 0.104, 0.059], ["Te", 0.3019, 0.7685, 0.9882], ["Te", 0.3022, 0.769, 0.1295], ["Mo", 0.8026, 0.438, 0.0594], ["Te", 0.4708, 0.1037, 0.9886], ["Te", 0.4696, 0.1028, 0.1291], ["Mo", 0.9682, 0.7682, 0.0584], ["Te", 0.6363, 0.4369, 0.9884], ["Te", 0.6357, 0.4373, 0.1294], ["Mo", 0.9692, 0.2698, 0.0586], ["Te", 0.635, 0.9349, 0.9897], ["Te", 0.6358, 0.9356, 0.1286], ["O", 0.3552, 0.3947, 0.2841], ["Hf", 0.8186, 0.3071, 0.7037], ["Hf", 0.8688, 0.6818, 0.5356], ["Hf", 0.3335, 0.0437, 0.6041], ["N", 0.062, 0.147, 0.6149], ["N", 0.7767, 0.7781, 0.5304], ["O", 0.4323, 0.9665, 0.496], ["N", 0.0055, 0.1053, 0.5102], ["N", 0.048, 0.3041, 0.799], ["N", 0.0301, 0.6602, 0.8211], ["O", 0.6566, 0.5671, 0.7525], ["N", 0.3983, 0.5268, 0.7987], ["Hf", 0.8707, 0.3054, 0.3575], ["Al", 0.0864, 0.2571, 0.6703], ["O", 0.034, 0.4636, 0.4585], ["Hf", 0.8577, 0.6288, 0.7972], ["Al", 0.2046, 0.9305, 0.7048], ["N", 0.2041, 0.9998, 0.3147], ["O", 0.485, 0.9874, 0.5996], ["N", 0.6755, 0.1477, 0.5111], ["O", 0.1328, 0.7158, 0.4669], ["Hf", 0.9981, 0.4187, 0.6016], ["O", 0.7049, 0.3619, 0.7441], ["Hf", 0.2708, 0.3664, 0.7635], ["Hf", 0.4809, 0.3655, 0.5885], ["O", 0.862, 0.3639, 0.8345], ["Hf", 0.8853, 0.9229, 0.4809], ["N", 0.6766, 0.568, 0.3977], ["O", 0.5748, 0.2699, 0.4622], ["N", 0.3037, 0.9679, 0.8567], ["O", 0.7766, 0.5214, 0.3017], ["N", 0.4193, 0.3275, 0.7557], ["O", 0.3334, 0.7025, 0.5095], ["O", 0.2111, 0.0429, 0.5475], ["O", 0.4057, 0.2194, 0.6455], ["O", 0.5521, 0.2876, 0.3587], ["Hf", 0.2029, 0.8027, 0.7995], ["O", 0.8628, 0.4521, 0.6398], ["N", 0.9632, 0.4821, 0.7367], ["Al", 0.9331, 0.1352, 0.5721], ["O", 0.9639, 0.2971, 0.6647], ["N", 0.406, 0.3472, 0.458], ["O", 0.2876, 0.2928, 0.5625], ["O", 0.3447, 0.5033, 0.3854], ["O", 0.1087, 0.2567, 0.4113], ["Hf", 0.4115, 0.7776, 0.3418], ["O", 0.197, 0.1872, 0.804], ["Hf", 0.408, 0.2071, 0.4151], ["O", 0.7039, 0.7913, 0.7324], ["Hf", 0.237, 0.8991, 0.3623], ["Al", 0.7444, 0.4828, 0.6105], ["Hf", 0.641, 0.7365, 0.4042], ["Hf", 0.6729, 0.1093, 0.5903], ["Al", 0.2886, 0.4316, 0.5462], ["Hf", 0.7299, 0.6603, 0.6844], ["O", 0.2124, 0.9763, 0.7686], ["Hf", 0.5931, 0.7168, 0.5519], ["O", 0.4308, 0.1672, 0.2761], ["O", 0.8659, 0.2293, 0.4277], ["O", 0.0082, 0.8478, 0.5004], ["O", 0.7387, 0.2095, 0.3058], ["O", 0.2624, 0.8645, 0.5637], ["Al", 0.7175, 0.2451, 0.4462], ["O", 0.3909, 0.7463, 0.6118], ["O", 0.3479, 0.9742, 0.6751], ["O", 0.8399, 0.8212, 0.4111], ["Al", 0.4074, 0.8469, 0.5524], ["Hf", 0.7459, 0.8438, 0.8043], ["N", 0.7801, 0.0306, 0.6024], ["Hf", 0.5728, 0.0209, 0.7721], ["O", 0.5616, 0.8562, 0.5334], ["O", 0.0518, 0.13, 0.7161], ["O", 0.2956, 0.6042, 0.2971], ["O", 0.4665, 0.1914, 0.5581], ["N", 0.2813, 0.0125, 0.4295], ["O", 0.8828, 0.0323, 0.803], ["Hf", 0.3811, 0.6143, 0.4526], ["O", 0.885, 0.6703, 0.7184], ["Hf", 0.0382, 0.4897, 0.8053], ["Hf", 0.349, 0.1478, 0.8034], ["Al", 0.0409, 0.1456, 0.785], ["O", 0.8825, 0.891, 0.668], ["Al", 0.1511, 0.5981, 0.3109], ["O", 0.6837, 0.2273, 0.6472], ["O", 0.0775, 0.6507, 0.2687], ["N", 0.8024, 0.3994, 0.398], ["O", 0.9442, 0.8355, 0.27], ["Al", 0.0649, 0.9851, 0.2844], ["N", 0.4173, 0.9413, 0.3291], ["N", 0.664, 0.4804, 0.5456], ["O", 0.0758, 0.1268, 0.3138], ["O", 0.7294, 0.9215, 0.4487], ["Hf", 0.7264, 0.9081, 0.6629], ["Hf", 0.858, 0.1953, 0.8264], ["O", 0.6412, 0.7335, 0.631], ["O", 0.3897, 0.8682, 0.7633], ["N", 0.6134, 0.1037, 0.4041], ["O", 0.1487, 0.7705, 0.7187], ["O", 0.224, 0.7111, 0.3637], ["Al", 0.1471, 0.1431, 0.5551], ["N", 0.6119, 0.4575, 0.6529], ["O", 0.2362, 0.6475, 0.8079], ["Hf", 0.1985, 0.902, 0.4949], ["Hf", 0.4255, 0.8625, 0.6751], ["N", 0.2344, 0.3995, 0.6888], ["O", 0.6269, 0.6696, 0.8499], ["O", 0.8727, 0.6105, 0.463], ["Al", 0.0315, 0.0214, 0.6623], ["O", 0.3015, 0.2495, 0.3702], ["Hf", 0.1467, 0.5843, 0.5117], ["Hf", 0.5424, 0.4804, 0.8106], ["N", 0.542, 0.6933, 0.3279], ["O", 0.58, 0.8579, 0.8084], ["O", 0.655, 0.1309, 0.8389], ["Hf", 0.9943, 0.5737, 0.4129], ["N", 0.4877, 0.7885, 0.4137], ["O", 0.8342, 0.1196, 0.8972], ["Hf", 0.589, 0.9649, 0.4564], ["Hf", 0.2882, 0.2109, 0.2943], ["O", 0.7673, 0.164, 0.7535], ["Al", 0.694, 0.443, 0.3583], ["Hf", 0.9386, 0.6765, 0.2903], ["Hf", 0.5627, 0.13, 0.3318], ["O", 0.8504, 0.6509, 0.6156], ["Hf", 0.0022, 0.6145, 0.6851], ["Hf", 0.5287, 0.2961, 0.7059], ["Al", 0.8492, 0.685, 0.4065], ["O", 0.8647, 0.783, 0.8186], ["O", 0.1909, 0.4819, 0.5802], ["O", 0.4958, 0.2918, 0.8476], ["Al", 0.5221, 0.1385, 0.507], ["Al", 0.3863, 0.5315, 0.317], ["Hf", 0.4122, 0.6983, 0.7855], ["N", 0.2308, 0.4441, 0.4824], ["N", 0.5463, 0.6272, 0.4733], ["Hf", 0.0236, 0.2827, 0.4714], ["O", 0.1509, 0.9829, 0.654], ["O", 0.0284, 0.4729, 0.3473], ["N", 0.5014, 0.1485, 0.7652], ["Hf", 0.5898, 0.474, 0.4686], ["O", 0.158, 0.0999, 0.2315], ["N", 0.9471, 0.2852, 0.5492], ["N", 0.9871, 0.7105, 0.3671], ["N", 0.6018, 0.9576, 0.6973], ["Al", 0.2736, 0.3502, 0.4181], ["O", 0.4401, 0.528, 0.577], ["O", 0.7147, 0.486, 0.8369], ["Hf", 0.2884, 0.5657, 0.6498], ["Hf", 0.6553, 0.2936, 0.8191], ["O", 0.0129, 0.5687, 0.5591], ["O", 0.1348, 0.5775, 0.6549], ["O", 0.3885, 0.6863, 0.7087], ["H", 0.071, 0.1441, 0.3506], ["H", 0.3753, 0.0798, 0.2658], ["H", 0.601, 0.713, 0.2967], ["H", 0.1161, 0.1376, 0.2134], ["H", 0.3786, 0.9765, 0.8775], ["H", 0.6825, 0.6711, 0.8771], ["H", 0.2415, 0.9591, 0.8854], ["H", 0.7466, 0.0819, 0.9069]]}, "definitions": "The barrier for holes is the channel's valence edge less the insulator's, and that for electrons is the insulator's conduction edge less the channel's. By our own rule, the glass's valence edge passes over one filled level for every 20 anions, which in oxides usually puts it 0.2 to 0.7 eV under the highest, and with nitrogen can put it further. Its conduction edge passes over up to as many empty levels that are spread over fewer than ten atoms.", "run_times": ["r²SCAN and HSE06 on the channel in our DFT code, 2 runs (3 to 12 atoms): 17 to 235 s each on 16 vCPUs (AMD EPYC, Intel Xeon).", "melt, quench and vibrations of the glass with PET-MAD, 6 runs (107 atoms): 2,194 to 2,642 s each on 4 vCPUs (AMD EPYC).", "r²SCAN relaxation of the glass in our DFT code, 6 runs (107 atoms): 105 to 337 s each on 16 vCPUs (AMD EPYC, Intel Xeon).", "levels of the glass in our DFT code, once with HSE06 and twice with dielectric-dependent PBE0, 6 runs (107 atoms): 525 to 742 s each on 16 vCPUs (AMD EPYC, Intel Xeon).", "melt and quench of the film with PET-MAD, 16 runs (160 atoms): 1,606 to 3,348 s each on 4 vCPUs (AMD EPYC, Intel Xeon).", "relaxation of the sheet on the film with PET-MAD and D3, 16 runs (196 atoms): 418 to 802 s each on 4 vCPUs (AMD EPYC, Intel Xeon).", "r²SCAN+rVV10 relaxation of the stack in our DFT code, 16 runs (196 atoms): 125 to 817 s each on 16 vCPUs (AMD EPYC, Intel Xeon)."]}